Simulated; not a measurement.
{"formula": "CsAlP2TeS6", "space_group": "C2", "property": "relaxed structure and formation energy", "method": {"name": "r²SCAN+rVV10", "program": "dft"}, "notes": ["The values with spin–orbit coupling rest on a further run, with no atom moved. All the others leave it out.", "The hull is built from a list of measured and predicted phases of these elements, in the same method. Most of those were relaxed by a learned potential and then loosely by DFT, which in a few left the potential's cell as it was.", "A label such as S1 counts that element's sites, in the structure's order.", "Our list of phases has no other structure of this formula, so none was compared.", "The gap in r²SCAN+rVV10 is typically 20 to 30% too narrow, by our tests."], "values": {"formation_energy_eV_per_atom": -0.69, "energy_above_hull_meV_per_atom": 53, "cohesive_energy_eV_per_atom": 3.65, "band_gap_eV": 2.3, "gap_is_direct": false, "least_direct_gap_eV": 2.44, "density_g_per_cm3": 2.96, "volume_Å3_per_atom": 27.62, "magnetic_order": "none", "formation_energy_with_spin_orbit_eV_per_atom": -0.689, "band_gap_with_spin_orbit_eV": 2.23, "least_direct_gap_with_spin_orbit_eV": 2.37, "dimensions_of_bonding": 3, "is_polar": true, "nearest_neighbours_Å": {"P–S": 2.03, "Al–S": 2.43, "P–Te": 2.5, "Cs–S": 3.64}, "neighbours": {"Cs": "8 S at 3.64 to 4.08 Å and 2 Te at 3.74 Å [2 more S at 4.61 Å]", "Al": "6 S (2 at 2.43, 2 at 2.45 and 2 at 2.46 Å) [AlS₆ octahedron, angles 83 to 103°]", "P": "3 S (2 at 2.03 and 1 at 2.05 Å) and 1 Te at 2.50 Å", "Te": "2 P at 2.50 Å (99° apart) and 2 Cs at 3.74 Å", "S1 and S3": "1 P at 2.03 Å, 1 Al at 2.45 to 2.46 Å (P–S–Al 86 to 117°) and 1 Cs at 3.64 to 3.66 Å", "S2": "1 P at 2.05 Å, 1 Al at 2.43 Å (P–S–Al 86°) and 2 Cs at 3.82 and 4.08 Å"}, "shortest_distances_of_other_pairs_Å": {"Cs–P": 4.32}, "lowest_mixture_of_other_formulas": [{"formula": "CsAlP2S7", "space_group": "C2", "share_of_atoms": 0.7, "formation_energy_eV_per_atom": -0.786, "structure_is_from": "OQMD"}, {"formula": "Cs2P2S6", "space_group": "Immm", "share_of_atoms": 0.091, "formation_energy_eV_per_atom": -0.851, "structure_is_from": "the Materials Project"}, {"formula": "Te", "share_of_atoms": 0.091}, {"formula": "CsAl3S5", "space_group": "P2_1/c", "share_of_atoms": 0.082, "formation_energy_eV_per_atom": -1.415, "structure_is_by_analogy": true}, {"formula": "P", "share_of_atoms": 0.036}], "energy_above_that_mixture_meV_per_atom": 53}, "structure": {"cell": {"a": 8.977, "b": 9.474, "c": 7.196, "beta": 96.81}, "sites": [["Cs", "2a", 0, 0, 0], ["Al", "2b", 0, 0.6297, 0.5], ["P", "4c", 0.2101, 0.2783, 0.5756], ["Te", "2b", 0, 0.1072, 0.5], ["S", "4c", 0.1445, 0.4559, 0.7008], ["S", "4c", 0.1483, 0.6606, 0.2421], ["S", "4c", 0.1769, 0.8026, 0.6512]], "relaxed_in": "r²SCAN+rVV10", "before_relaxation": {"source": "a calculated one from the Open Quantum Materials Database", "space_group": "C2", "cell": {"a": 9.065, "b": 9.496, "c": 7.479, "beta": 96.84}, "sites": [["Cs", "2a", 0, 0, 0], ["Al", "2b", 0, 0.6137, 0.5], ["P", "4c", 0.2106, 0.2616, 0.5728], ["Te", "2b", 0, 0.0878, 0.5], ["S", "4c", 0.1454, 0.4403, 0.693], ["S", "4c", 0.1476, 0.6445, 0.251], ["S", "4c", 0.1748, 0.7868, 0.6452]]}}, "notes_on_the_results": {"notes": ["DFT reaches this structure both by itself and after a learned potential has taken the relaxation's first steps. No distortion of lower symmetry was looked for, except any that an order of spins or orbitals brings, so the crystal may be unstable against one.", "Through its 6 S, Al shares edges with 2 P, and corners with 2 P. Through its 3 S, P shares an edge with 1 Al, and a corner with 1 Al. That count leaves out Cs and Te.", "The formation energy is relative to bcc Cs, fcc Al, black P (measured enthalpies usually start from red P or else from white P, which lies higher), trigonal Te and orthorhombic S₈.", "No moments survive from a start with parallel spins.", "The band gap is indirect, from a point near k = (0.16, 0, 0.06) to a point near k = (0.17, 0.49, −0.28). The least direct gap lies at a point near k = (0.15, 0.54, −0.1). Here k is in the reciprocal axes of the conventional cell."], "on_the_method": {"known_error": "On compounds with a large volume per atom in our tests, it missed measured formation enthalpies by 0.06 eV per atom and volumes by 1.7% on average. Its competing phases and elements may have used any of our builds. Put on one zero, their energies agreed within 0.13 meV per atom in nine of ten, but about one magnetic run in fifty ended in another state."}}, "run_times": {"relaxation_and_ground_state": ["The learned potential PET-MAD, first guess at the structure, which DFT may not use (11 atoms): 10 s on 4 vCPUs (AMD EPYC).", "r²SCAN+rVV10 single point, 3 runs (11 atoms): from 7 s (24 k-points) to 30 s (32 k-points, spin-polarised) on 4 vCPUs (Intel Xeon), summing to 61 s.", "r²SCAN+rVV10 single point (11 atoms, 147 k-points): 12 s on 16 vCPUs (Intel Xeon).", "r²SCAN+rVV10 relaxation, 2 runs (11 atoms): 7 s (32 k-points, 9 steps) and 8 s (24 k-points, 6 steps) on 16 vCPUs.", "r²SCAN+rVV10 single point with band energies, 3 runs (11 atoms, 32 k-points): from 8 s (bands at 61 k-points) to 19 s (bands at 65 k-points) on 16 vCPUs (Intel Xeon), summing to 39 s.", "r²SCAN+rVV10+SOC single point with band energies (11 atoms, 24 k-points, bands at 14 k-points): 7 s on 16 vCPUs (AMD EPYC).", "Together these used 24 vCPU-minutes."]}}